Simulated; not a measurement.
{"subject": "Diffusion of one Bi adatom on diamond(111), with one H on each top C atom", "series": ["Adatoms on diamond(111), with one H on each top C atom, in which the adatom changes"], "substrate": "The cell has C₉₆H₃₂ and one adatom, in 10.06 × 10.06 Å at 120°, and is 22.3 Å high. The slab was cut from the bulk crystal, with 3 bilayers and an H-capped back. The lowest bilayer and its H are held. Its lattice constants are r²SCAN+rVV10's. The clean slab was relaxed in each semilocal method, also from one random shake, which found nothing lower by over 0.02 eV.", "method": {"r²SCAN+rVV10": "Plane-wave PAW in the DFT code, with a cutoff of 510 eV (the middle of a smooth one), 2 × 2 k-points centred on Γ, Gaussian smearing of 0.01 eV extrapolated to zero, and a dipole correction. Spin is collinear, with a free moment. Each site and saddle is converged to 0.03 eV/Å on DFT's own forces, and each saddle's DFT curvature along its path is negative or nearly zero, unless a doubt says otherwise. Forces had an SCF tolerance of 1e-6 eV an atom, which is looser than the default. Each energy had the default, and the program's search for lower electronic states.", "rev-vdW-DF2": "Converged in the same way in the same cell, with a cutoff of 510 eV. r²SCAN+rVV10's points didn't give its barriers, so it had a search of its own, from those paths.", "PBEsol": "Converged in the same way in the same cell, with a cutoff of 510 eV. r²SCAN+rVV10's points didn't give its barriers, so it had a search of its own, from those paths.", "HSE06+D3(BJ)": "Single points on r²SCAN+rVV10's structures, at 510 eV, with the search for lower electronic states. D3 has its published weights, under which its coefficients can jump along a path, so the barriers are HSE06's without it. Only each route's highest saddle was repeated.", "search": "The learned potential PET-MAD-S v1.6.0, corrected to this case's 47 r²SCAN+rVV10 points, proposed the structures. From 6 unlike places it found 3 sites and traced 2 paths between sites. Exchange with the surface's atoms isn't covered. Every energy here is DFT's, but which sites a saddle joins, and the stability of each point in other directions, rest on that corrected potential. Two uncorrected potentials also relaxed starts on and between the surface's caps. DFT tried 2 proposals of theirs, which gave no site under the lowest until then. Routes that stop at a minimum beneath the surface weren't sought.", "left_out": "The energies have no zero-point or thermal part, and no spin–orbit coupling. The cell is neutral, and the surface has no defects but those named."}, "known_errors": ["Against 87 measured barriers on flat faces, mostly of metals, r²SCAN+rVV10's median error is 26% (0.08 eV), more often too high than too low, which misses our mark of 20%. Between cases that share an adatom or a substrate and differ by over 0.1 eV, it has the right order in 169 of 186 pairs, with a mean error of 47% of the mean difference. The measurements have errors too, and those of different laboratories sometimes differ severalfold. Only 9 of them aren't on metals (Ge(001), Si(001), TiO2(110), graphene), and there the median error is 31% (0.09 eV), or 26% in PBEsol.", "Against 26 measured adsorption energies of metal atoms, nearly all on metals, r²SCAN+rVV10's median error is 26% (0.53 eV; always guessing the measured median gives 15%), and it binds too strongly in 21. That misses our mark of 10%.", "A harder search from other starts, begun on another potential, was made for 19 random cases of this sort (4 slower ones, on the less symmetric faces above all, had not ended, and may do worse). It changed 1 of 18 barriers by over 0.03 eV (+0.12 eV), and 3 more had a value in only one of the searches. Rearranged structures are only met by chance, and it met one over 0.1 eV below the usual search's lowest in 4 of those cases. In one its lowest site was 0.1 eV (3%) lower.", "Thicker or wider slabs of this sort weren't tried with an adatom."], "meanings": "An adsorption energy is from the clean slab and the free atom, and is negative where the atom binds. A barrier for hopping is the highest saddle on the lowest route that was found from the adatom's lowest site to a copy of it, less that site's energy. A structure counts as rearranged, and not as a site, if an atom of the slab has left its place, or if the adatom lies over 2 Å below where it would touch the slab from above (by covalent radii). Hydrogen isn't counted in that height, and at a site the hydrogens may have turned, and one may have left its atom, by up to 4.2 Å.", "doubts": ["Some of these results are doubtful; see the notes after them."], "energies_eV": {"barrier for hopping, in the easiest direction": {"r²SCAN+rVV10": 0.0, "rev-vdW-DF2": 0.0, "PBEsol": 0.001, "HSE06": 0.0}, "adsorption energy": {"r²SCAN+rVV10": -0.22, "rev-vdW-DF2": -0.213, "PBEsol": -0.097, "HSE06+D3(BJ)": -0.301}, "adsorption energy in a structure with a surface bond to H opened": {"r²SCAN+rVV10": 0.214, "rev-vdW-DF2": -0.024, "PBEsol": -0.024}}, "agreement_between_methods": ["The barrier for hopping spans 0.001 eV among these 4 methods.", "The adsorption energy spans 0.204 eV among these 4 methods, or 98% of their mean size.", "The adsorption energy in a structure with a surface bond to H opened spans 0.238 eV among these 3 methods, or 273% of their mean size.", "They disagree on the sign of the adsorption energy in a structure with a surface bond to H opened."], "rates_per_second": {"about": "At 25, 100, 250 and 400 °C, for crossing one copy of that saddle from the site that its barrier counts from, by transition-state theory with no tunnelling or recrossing. The prefactors haven't been checked against measurements, and an error of 0.1 eV in a barrier changes a rate 49-fold at 25 °C and 5.6-fold at 400 °C.", "hopping, in the easiest direction": {"prefactor": "6.2e12, 7.8e12, 1.1e13, 1.4e13 (assumed to be kT/h, so these rates may be tenfold off or more)", "note": "The barrier is under 3 kT from 25 °C in r²SCAN+rVV10, rev-vdW-DF2, PBEsol and HSE06. The motion is then no longer by separate hops, and the rate is only a scale.", "r²SCAN+rVV10": "6.2e12, 7.8e12, 1.1e13, 1.4e13", "rev-vdW-DF2": "6.2e12, 7.8e12, 1.1e13, 1.4e13", "PBEsol": "6.0e12, 7.5e12, 1.1e13, 1.4e13", "HSE06": "6.2e12, 7.8e12, 1.1e13, 1.4e13", "fastest_over_slowest": "1, 1, 1, 1"}}, "routes_in_r²SCAN+rVV10": {"barrier for hopping, in the easiest direction": "Routes of this height span the whole plane. On the corrected potential one of them has 4 moves, of 0.6, 0.6, 0.7 and 0.7 Å, and advances by (2.5, 0.0) Å."}, "sites_and_saddles_in_r²SCAN+rVV10": {"lowest site": {"nearest_neighbours_A": "2 H at 3.11, 1 H at 3.53, 1 H at 3.63", "height_over_the_clean_slab's_outermost_atom_A": 2.84, "most_displaced_atom_of_the_slab": "C, by 0.00 Å", "adatom's_Bader_charge_e": 0.01, "adatom's_Hirshfeld_moment_muB": 2.79, "cell's_moment_muB": 3.0, "highest_filled_and_lowest_empty_level_at_the_sampled_k_points_from_the_vacuum_eV": {"r²SCAN+rVV10": [-3.95, -2.86], "HSE06+D3(BJ)": [-4.38, -2.89]}, "atoms_around_the_adatom_A": "Bi 0.00 0.00 0.00; H -0.56 1.13 -2.84; H 0.70 -1.05 -2.84; H -1.81 -1.05 -2.84; H 1.96 1.13 -2.84; C -0.56 1.13 -3.95; C 0.70 -1.05 -3.95"}, "saddle of the hop": {"energy_over_the_lowest_site_eV": 0.0, "nearest_neighbours_A": "1 H at 3.05, 1 H at 3.20, 1 H at 3.44, 1 H at 3.73", "height_over_the_clean_slab's_outermost_atom_A": 2.84, "most_displaced_atom_of_the_slab": "C, by 0.01 Å", "adatom's_Bader_charge_e": 0.01, "adatom's_Hirshfeld_moment_muB": 2.79, "cell's_moment_muB": 3.0, "highest_filled_and_lowest_empty_level_at_the_sampled_k_points_from_the_vacuum_eV": {"r²SCAN+rVV10": [-3.95, -2.86], "HSE06+D3(BJ)": [-4.38, -2.89]}, "adatom's_rough_share_of_the_motion_along_the_path": 1.0, "atoms_around_the_adatom_A": "Bi 0.00 0.00 0.00; H -0.33 1.05 -2.85; H 0.93 -1.13 -2.84; H -1.58 -1.13 -2.84; H 2.18 1.04 -2.84; C -0.33 1.05 -3.95; H -2.84 1.04 -2.84"}, "structure with a surface bond to H opened": {"found": "Apart from the search, by a relaxation that began with the atom inside such a bond. Here one C–H bond has gone from 1.10 to 3.18 Å, with that H 1.80 Å from the adatom. Any other method relaxed this structure.", "nearest_neighbours_A": "1 H at 1.80, 1 C at 2.42", "height_over_the_clean_slab's_outermost_atom_A": 1.34, "most_displaced_atom_of_the_slab": "H, by 2.33 Å, with its neighbours 1 Bi at 1.80 Å", "adatom's_Hirshfeld_moment_muB": 0.83, "atoms_around_the_adatom_A": "Bi 0.00 0.00 0.00; H 1.54 0.89 0.33; C 0.13 0.08 -2.41; H -1.15 -2.14 -1.35; H -2.42 0.08 -1.35; H 1.40 -2.12 -1.34; H -1.13 2.28 -1.34; H 2.68 0.07 -1.35; H 1.40 2.29 -1.35; C 0.13 -1.37 -2.91; C -1.12 0.80 -2.91; C 1.39 0.80 -2.91; C -1.13 -2.11 -2.45; C -2.39 0.08 -2.45; C 1.39 -2.11 -2.45; C -1.13 2.26 -2.45; C 2.66 0.08 -2.45; C 1.39 2.26 -2.45; C -2.39 -1.38 -2.93; C 2.65 -1.38 -2.93; C 0.13 2.98 -2.93"}}, "in_the_other_searches": {"rev-vdW-DF2": {"lowest site": {"nearest_neighbours_A": "2 H at 3.11, 1 H at 3.47, 1 H at 3.68", "size_of_the_adatom's_moment_muB": 2.77}, "saddle of the easiest hop": {"nearest_neighbours_A": "1 H at 3.03, 1 H at 3.21, 1 H at 3.48, 1 H at 3.69", "size_of_the_adatom's_moment_muB": 2.77}}, "PBEsol": {"lowest site": {"nearest_neighbours_A": "2 H at 3.07, 1 H at 3.49, 1 H at 3.60", "size_of_the_adatom's_moment_muB": 2.76}, "saddle of the easiest hop": {"nearest_neighbours_A": "1 H at 2.97, 1 H at 3.19, 1 H at 3.46, 1 H at 3.65", "size_of_the_adatom's_moment_muB": 2.76}}}, "clean_surface": {"band_edges_on_a_Γ_centred_3x3_mesh_from_the_vacuum_eV": {"r²SCAN+rVV10": [-3.81, -0.71], "HSE06+D3(BJ)": [-4.24, -0.72]}, "the_same_at_the_k_points_of_the_adatom's_runs,_which_can_miss_the_edges": {"r²SCAN+rVV10": [-3.81, -0.7], "HSE06+D3(BJ)": [-4.24, -0.72]}}, "free_atom": {"moment_muB": {"r²SCAN+rVV10": 3.0, "rev-vdW-DF2": 3.0, "PBEsol": 3.0, "HSE06+D3(BJ)": 3.0}}, "notes_on_the_results": {"doubts": ["The search's lowest site opens no bond of the surface's caps. A separate start, with the atom inside one of the surface's bonds to H, ended with one C–H bond open, 0.43 eV higher in r²SCAN+rVV10. That is only a local minimum, and other such structures, which can be far lower, weren't sought.", "A barrier this small isn't resolved, and says only that the surface is flat to within about 0.01 eV."]}, "run_times": ["r²SCAN+rVV10 relaxation of a clean slab (128 atoms): 45 s on 16 vCPUs (AMD EPYC).", "search for sites and paths on the learned potential PET-MAD-S v1.6.0 (129 atoms): 71 s on 8 vCPUs (AMD EPYC).", "r²SCAN+rVV10 single points that steer the search in the DFT code, 5 runs (129 atoms): 72 to 102 s each on 16 vCPUs (AMD EPYC).", "search for sites and paths on the learned potential PET-MAD-S v1.6.0, corrected to the DFT points so far, 9 runs (129 atoms): 128 to 340 s each on 8 vCPUs (AMD EPYC, Intel Xeon).", "r²SCAN+rVV10 points that settle a minimum, and its search for lower states, in the DFT code, 4 runs (129 atoms): 185 to 564 s each on 16 vCPUs (AMD EPYC).", "r²SCAN+rVV10 points that settle a saddle, and its search for lower states, in the DFT code, 3 runs (129 atoms): 308 to 514 s each on 16 vCPUs (AMD EPYC).", "search for sites between the caps, on the learned potential PET-MAD-S v1.6.0 (129 atoms): 60 s on 16 vCPUs (AMD EPYC).", "search for sites between the caps, on the learned potential PET-OMat-S v1.0.0 (129 atoms): 101 s on 16 vCPUs (AMD EPYC).", "r²SCAN+rVV10 single points that steer the search in the DFT code, 2 runs (129 atoms): 10 to 12 s each on one H100.", "r²SCAN+rVV10 points that settle a minimum, and its search for lower states, in the DFT code, 3 runs (129 atoms): 38 to 78 s each on one H100.", "r²SCAN+rVV10 single point of a clean slab, with the search for lower states, in the DFT code (128 atoms): 45 s on 16 vCPUs (AMD EPYC).", "r²SCAN+rVV10 states of a free atom in the DFT code (1 atoms): 66 s on 8 vCPUs (AMD EPYC).", "r²SCAN+rVV10 single point of a clean slab, for its band edges, in the DFT code (128 atoms): 9 s on one H200.", "rev-vdW-DF2 relaxation of a clean slab, 2 runs (128 atoms): 20 to 63 s each on 16 vCPUs (AMD EPYC).", "rev-vdW-DF2 points that settle a minimum, and its search for lower states, in the DFT code, 2 runs (129 atoms): 23 to 45 s each on one H100.", "PBEsol relaxation of a clean slab, 2 runs (128 atoms): 10 to 36 s each on 16 vCPUs (AMD EPYC).", "PBEsol points that settle a minimum, and its search for lower states, in the DFT code, 3 runs (129 atoms): 25 to 32 s each on one H100.", "r²SCAN+rVV10 single points for the adatom's vibrations in the DFT code, 2 runs (129 atoms): 118 s each on 16 vCPUs (AMD EPYC).", "rev-vdW-DF2 single point of a clean slab, with the search for lower states, in the DFT code (128 atoms): 54 s on 16 vCPUs (AMD EPYC).", "rev-vdW-DF2 states of a free atom in the DFT code (1 atoms): 38 s on 8 vCPUs (AMD EPYC).", "rev-vdW-DF2 points that settle a minimum, and its search for lower states, in the DFT code, 3 runs (129 atoms): 152 to 231 s each on 16 vCPUs (AMD EPYC).", "rev-vdW-DF2 points that settle a saddle, and its search for lower states, in the DFT code (129 atoms): 327 s on 16 vCPUs (AMD EPYC).", "rev-vdW-DF2 points that settle a saddle, and its search for lower states, in the DFT code, 3 runs (129 atoms): 37 to 115 s each on one H100.", "search for sites and paths on the learned potential PET-MAD-S v1.6.0, corrected to the DFT points so far, 7 runs (129 atoms): 131 to 276 s each on 16 vCPUs (AMD EPYC, Intel Xeon).", "rev-vdW-DF2 single points that steer the search in the DFT code (129 atoms): 11 s on one H100.", "PBEsol single point of a clean slab, with the search for lower states, in the DFT code (128 atoms): 37 s on 16 vCPUs (AMD EPYC).", "PBEsol states of a free atom in the DFT code (1 atoms): 16 s on 8 vCPUs (AMD EPYC).", "PBEsol points that settle a minimum, and its search for lower states, in the DFT code, 3 runs (129 atoms): 94 to 286 s each on 16 vCPUs (AMD EPYC).", "PBEsol points that settle a saddle, and its search for lower states, in the DFT code (129 atoms): 179 s on 16 vCPUs (AMD EPYC).", "PBEsol points that settle a saddle, and its search for lower states, in the DFT code, 2 runs (129 atoms): 34 to 38 s each on one H100.", "PBEsol single points that steer the search in the DFT code, 2 runs (129 atoms): 9 to 13 s each on one H100.", "HSE06+D3(BJ) single point of a clean slab, with the search for lower states, in the DFT code (128 atoms): 29 s on one H200.", "HSE06+D3(BJ) states of a free atom in the DFT code (1 atoms): 33 s on 8 vCPUs (AMD EPYC).", "HSE06+D3(BJ) single point of a clean slab, for its band edges, in the DFT code (128 atoms): 12 s on one H200.", "HSE06+D3(BJ) single points, with the search for lower states, in the DFT code (129 atoms): 77 s on one H200."]}